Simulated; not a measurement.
{"material": "amorphous SiO₂/largely crystalline HfO₂ with an oxide layer of 50% Dy and 50% Gd", "family": "dipole layers between amorphous silica and largely crystalline hafnia", "design": {"dopant": "Dy", "codopant": "Gd", "share": 50}, "added_cations_1e14_per_cm2": {"Dy": 3.63, "Gd": 3.63}, "method": "Learned potentials made this structure. NEP89 quenched the two films, and PET-MAD relaxed them, and then, with every mass set to 25 u, melted the middle of the stack at 5000 K, held it at 3200 K for 4.5 ps, cooled it to 1400 K in 9 ps and then to 100 K, and relaxed it. r²SCAN in VASP at 420 eV (PAW, Γ point, dipole correction) then relaxed it for up to 12 steps, towards 0.12 eV/Å. Atoms tagged 0 stayed where the potentials put them, and those tagged 2 moved as one body. A threshold shift is the vacuum step of a blank, which is the same stack with a layer of HfO₂, less this stack's. The learned potential is poor for open 4f shells, so it melted Y in place of Dy, and only the DFT relaxation tells the two apart. There Dy is trivalent, with its 4f electrons held in the core, so their levels are left out of the gap. The learned potential is poor for open 4f shells, so it melted Y in place of Gd, and only the DFT relaxation tells the two apart. There Gd is trivalent, with its 4f electrons held in the core, so their levels are left out of the gap. Our DFT code has no PAW file of Eu, Gd or Yb with 4f in the core, so VASP calculated these cells. The undoped ones are our DFT code's.", "check_against_measurements": "This method missed its check: for six elements, differences between mean shifts were 0.32 V off, where 0.25 was allowed and predicting no change gives 0.44. That supports a large change's direction, and not its size. The other quantities are unchecked. Measured with Dy alone, in other stacks: about −0.25 V from a 1 nm cap, of which an unknown share reached the interface (Van Elshocht et al., Journal of Vacuum Science and Technology B 27, 209, 2009). Measured with Gd alone, in other stacks: about −0.35 V from a cap of unknown dose, though +0.11 V without the gate's silicon overlayer (Caraveo-Frescas et al., Applied Physics Letters, 2012).", "limits": "There is no silicon channel, gate metal or fixed charge, and the layer was put at the interface by hand. The potentials have no explicit long-range electrostatics. PET-MAD's energies favour large dipoles more than r²SCAN's do, so it probably exaggerates differences between layers. The slab's free faces can set its gap. The melt's height is fixed by an assumed volume for each oxide, which the added thickness mostly repeats.", "note": "This is one small glass. Its step scatters from glass to glass by 0.6 to 1.2 V, depending on the layer, so only the mean of many is a prediction. A state's shares are of its weight inside VASP's PAW spheres, and another division would give other shares.", "caution": "Some of these results are doubtful; see the notes after them.", "zero_of_the_shifts": "The blank only adds HfO₂ to HfO₂, which should shift nothing, yet its vacuum step lies 0.26 ± 0.05 V from that of the stack with no layer, for an unknown cause. So the zero of these shifts is unsure by about that much, and those from the blank were mostly more negative than the measured ones.", "threshold_shift_of_all_cells_V": {"mean": -0.397, "standard_error": 0.07, "cells": 128, "mean_from_the_stack_with_no_layer": -0.133}, "r2SCAN": {"vacuum_step_hafnia_less_silica_eV": -0.544, "slab_gap_eV": 3.872, "highest_filled_state_shares": {"O": 0.93, "Si": 0.0, "Hf": 0.05, "Dy": 0.02, "Gd": 0.01}, "lowest_empty_state_shares": {"O": 0.41, "Si": 0.2, "Hf": 0.06, "Dy": 0.1, "Gd": 0.23}, "threshold_shift_V": -1.048, "largest_force_left_eV_per_angstrom": 0.106, "dopants": {"Dy": {"effective_coordination_number": 5.23, "oxygen_bond_angstrom": 2.249, "share_of_its_oxygens_on_Si": 0.21, "share_of_its_oxygens_on_Hf": 0.63}, "Gd": {"effective_coordination_number": 4.97, "oxygen_bond_angstrom": 2.264, "share_of_its_oxygens_on_Si": 0.35, "share_of_its_oxygens_on_Hf": 0.5}}, "Si_O_Si_bridges": 44, "oxygens_on_one_Si": 8, "O_O_bonds": 0}, "structure_from_the_learned_potentials": {"cell_angstrom": [10.5, 10.5, 29.0], "elements": "O O O Si O Si O Si O O O Si Si O Si O Si O O Si O O O Si Si O O O Si Si O Si O Si O Si O Si O Si O O Si O Si O O O O Si O O O O O O O O O O Si O Si O Si O O O O O Si O O O O O Hf O Hf Hf Hf Hf O O O O Hf O O Hf O O Hf O O Hf O O Hf O O O Hf O O O O Hf O Hf Hf O O O Hf O Hf O Hf O Hf O O Hf O O O O O O O O O O Hf Hf O Hf O Hf O O Hf O O Dy O O O O O O Gd Gd O Dy O Gd Dy O O Dy O Gd", "tags": "00010110010111000001011011011100011010101001101101001010110000110101000111112111221121212222221222112111212122122211121211122221211211212212211211111111111111111111", "positions_angstrom": [[5.747, 2.725, 7.618], [1.735, 3.892, 5.65], [0.318, 4.396, 7.796], [6.208, 3.118, 9.196], [6.294, 5.914, 7.478], [4.22, 4.263, 11.648], [1.406, 3.674, 10.042], [0.259, 4.372, 6.169], [9.318, 0.576, 5.388], [8.867, 4.959, 13.082], [5.131, 6.697, 5.383], [0.49, 8.371, 11.784], [0.631, 4.897, 9.289], [0.734, 1.844, 11.961], [8.843, 1.992, 6.048], [10.344, 5.91, 5.766], [7.461, 5.685, 8.58], [9.013, 8.357, 6.028], [1.593, 8.544, 7.752], [6.411, 9.402, 12.984], [6.5, 4.325, 5.428], [5.669, 8.825, 9.754], [10.352, 9.812, 12.194], [5.953, 2.95, 6.029], [1.658, 7.855, 9.205], [7.192, 8.516, 11.841], [3.918, 0.04, 8.615], [9.882, 5.166, 10.351], [9.937, 5.423, 11.969], [4.279, 8.953, 8.95], [9.634, 3.344, 5.558], [9.035, 6.769, 6.23], [1.346, 0.962, 8.42], [1.512, 3.228, 11.594], [4.809, 4.238, 13.223], [6.416, 5.857, 5.849], [0.501, 8.424, 10.158], [2.049, 9.017, 6.27], [6.783, 1.811, 10.012], [10.226, 0.905, 8.451], [7.251, 6.619, 9.882], [4.352, 7.884, 7.721], [3.193, 3.701, 6.378], [1.521, 6.244, 9.141], [6.356, 7.674, 10.717], [0.735, 9.336, 5.412], [3.082, 8.321, 9.878], [5.278, 6.845, 11.529], [9.304, 1.963, 7.617], [7.109, 1.593, 11.612], [8.743, 6.346, 7.803], [9.842, 10.011, 7.724], [3.192, 5.502, 11.621], [4.4, 3.028, 5.465], [7.322, 9.598, 14.274], [3.531, 5.275, 6.859], [5.087, 3.859, 10.243], [3.116, 2.954, 11.87], [7.236, 1.981, 5.713], [2.794, 10.474, 6.377], [9.833, 9.723, 6.124], [7.792, 6.409, 5.275], [10.052, 0.778, 11.57], [6.624, 2.878, 12.391], [3.943, 6.858, 6.485], [9.826, 0.844, 9.986], [7.516, 4.09, 8.898], [10.168, 7.018, 12.197], [2.828, 7.73, 5.672], [3.059, 2.506, 7.5], [2.815, 0.906, 7.73], [8.607, 1.24, 12.111], [5.255, 10.0, 16.252], [9.223, 2.625, 19.933], [3.409, 6.696, 14.553], [2.366, 5.825, 19.416], [0.463, 5.688, 23.295], [5.361, 5.734, 19.077], [9.096, 3.758, 18.079], [0.643, 1.542, 19.553], [2.214, 8.352, 22.19], [7.462, 5.689, 23.295], [1.681, 5.066, 16.304], [2.45, 0.73, 18.67], [7.464, 6.941, 21.711], [5.526, 0.355, 20.09], [9.212, 8.352, 22.193], [5.7, 2.971, 20.036], [7.461, 4.217, 21.907], [5.71, 3.101, 22.197], [0.462, 9.467, 21.907], [9.211, 4.541, 23.722], [7.464, 0.436, 23.301], [7.46, 1.69, 21.719], [4.952, 1.819, 17.818], [0.462, 0.435, 23.301], [5.717, 9.789, 23.722], [2.212, 4.538, 23.725], [1.856, 4.266, 18.303], [2.243, 2.958, 20.02], [7.465, 9.47, 21.904], [7.802, 7.616, 17.753], [7.205, 6.789, 19.458], [6.242, 7.105, 15.255], [5.707, 1.733, 23.674], [0.423, 8.024, 17.913], [2.211, 6.981, 23.663], [0.624, 6.989, 19.606], [5.712, 6.984, 23.665], [3.961, 5.688, 23.293], [5.76, 3.928, 18.078], [3.959, 4.215, 21.905], [9.21, 9.787, 23.725], [9.214, 1.731, 23.674], [3.635, 7.229, 12.625], [9.164, 7.805, 20.011], [4.667, 8.207, 15.643], [2.21, 1.728, 23.676], [9.155, 9.164, 18.26], [5.71, 4.543, 23.719], [4.076, 1.54, 19.608], [3.711, 4.043, 17.68], [5.703, 8.063, 20.04], [2.21, 3.098, 22.2], [0.462, 6.94, 21.71], [3.963, 6.941, 21.71], [2.215, 9.786, 23.72], [10.165, 10.427, 19.39], [9.215, 6.982, 23.667], [7.576, 10.396, 18.474], [2.236, 8.213, 20.094], [0.462, 1.688, 21.718], [10.464, 5.226, 18.722], [8.982, 9.718, 16.356], [9.21, 3.1, 22.199], [3.956, 7.188, 19.39], [3.959, 1.689, 21.718], [5.715, 8.352, 22.191], [7.647, 4.926, 18.771], [3.964, 0.436, 23.3], [3.967, 9.468, 21.907], [0.468, 2.729, 17.894], [7.167, 1.387, 19.661], [0.462, 4.215, 21.908], [0.758, 4.435, 12.498], [3.768, 4.519, 15.475], [4.898, 8.845, 13.383], [6.434, 2.039, 14.863], [3.777, 7.484, 17.377], [3.378, 2.318, 15.082], [6.109, 0.377, 12.213], [8.896, 4.045, 16.008], [1.612, 7.564, 16.16], [7.127, 0.585, 16.324], [2.747, 9.294, 15.608], [8.231, 7.874, 15.457], [10.23, 6.895, 15.163], [4.791, 1.892, 13.513], [3.376, 0.673, 16.581], [5.834, 4.434, 16.14], [7.454, 2.489, 17.874], [7.102, 4.026, 14.37], [1.95, 8.218, 12.42], [10.49, 4.851, 14.891]]}, "structure_after_r2SCAN": {"cell_angstrom": [10.5, 10.5, 29.0], "elements": "O O O Si O Si O Si O O O Si Si O Si O Si O O Si O O O Si Si O O O Si Si O Si O Si O Si O Si O Si O O Si O Si O O O O Si O O O O O O O O O O Si O Si O Si O O O O O Si O O O O O Hf O Hf Hf Hf Hf O O O O Hf O O Hf O O Hf O O Hf O O Hf O O O Hf O O O O Hf O Hf Hf O O O Hf O Hf O Hf O Hf O O Hf O O O O O O O O O O Hf Hf O Hf O Hf O O Hf O O Dy O O O O O O Gd Gd O Dy O Gd Dy O O Dy O Gd", "tags": "00010110010111000001011011011100011010101001101101001010110000110101000111112111221121212222221222112111212122122211121211122221211211212212211211111111111111111111", "positions_angstrom": [[5.747, 2.725, 7.618], [1.735, 3.892, 5.65], [0.318, 4.396, 7.796], [6.198, 3.134, 9.166], [6.294, 5.914, 7.478], [4.184, 4.348, 11.519], [1.363, 3.681, 9.976], [0.259, 4.372, 6.169], [9.318, 0.576, 5.388], [8.799, 4.982, 12.918], [5.131, 6.697, 5.383], [0.406, 8.436, 11.729], [0.61, 4.928, 9.263], [0.706, 1.91, 11.951], [8.843, 1.992, 6.048], [10.344, 5.91, 5.766], [7.461, 5.685, 8.58], [9.013, 8.357, 6.028], [1.593, 8.544, 7.752], [6.377, 9.474, 12.832], [6.5, 4.325, 5.428], [5.687, 8.825, 9.71], [10.286, 9.872, 12.18], [5.953, 2.95, 6.029], [1.645, 7.888, 9.213], [7.209, 8.542, 11.769], [3.918, 0.04, 8.615], [9.823, 5.19, 10.25], [9.87, 5.49, 11.852], [4.286, 8.957, 8.943], [9.634, 3.344, 5.558], [9.035, 6.769, 6.23], [1.346, 0.962, 8.42], [1.479, 3.284, 11.532], [4.775, 4.316, 13.076], [6.416, 5.857, 5.849], [0.487, 8.536, 10.106], [2.049, 9.017, 6.27], [6.788, 1.804, 9.905], [10.226, 0.905, 8.451], [7.291, 6.629, 9.866], [4.352, 7.884, 7.721], [3.193, 3.701, 6.378], [1.488, 6.285, 9.145], [6.376, 7.675, 10.673], [0.735, 9.336, 5.412], [3.091, 8.322, 9.891], [5.285, 6.83, 11.447], [9.304, 1.963, 7.617], [7.097, 1.652, 11.508], [8.743, 6.346, 7.803], [9.842, 10.011, 7.724], [3.149, 5.581, 11.451], [4.4, 3.028, 5.465], [7.266, 9.724, 14.121], [3.531, 5.275, 6.859], [5.046, 3.894, 10.132], [3.084, 3.028, 11.758], [7.236, 1.981, 5.713], [2.794, 10.474, 6.377], [9.833, 9.723, 6.124], [7.792, 6.409, 5.275], [10.021, 0.846, 11.565], [6.58, 2.968, 12.202], [3.943, 6.858, 6.485], [9.826, 0.874, 9.979], [7.516, 4.09, 8.898], [10.048, 7.09, 12.044], [2.828, 7.73, 5.672], [3.059, 2.506, 7.5], [2.815, 0.906, 7.73], [8.583, 1.348, 12.072], [5.183, 10.145, 15.937], [9.226, 2.748, 19.631], [3.414, 6.783, 14.322], [2.351, 5.935, 19.126], [0.457, 5.809, 22.949], [5.366, 5.861, 18.783], [9.072, 3.865, 17.842], [0.642, 1.663, 19.238], [2.208, 8.473, 21.844], [7.456, 5.81, 22.949], [1.708, 5.2, 16.075], [2.434, 0.843, 18.387], [7.457, 7.062, 21.365], [5.511, 0.473, 19.757], [9.206, 8.473, 21.847], [5.688, 3.076, 19.716], [7.454, 4.338, 21.561], [5.703, 3.222, 21.851], [0.455, 9.588, 21.561], [9.205, 4.662, 23.376], [7.458, 0.557, 22.955], [7.454, 1.811, 21.373], [4.927, 1.92, 17.499], [0.456, 0.556, 22.955], [5.711, 9.91, 23.376], [2.206, 4.659, 23.378], [1.853, 4.378, 18.031], [2.227, 3.073, 19.703], [7.459, 9.59, 21.558], [7.794, 7.737, 17.444], [7.191, 6.921, 19.152], [6.203, 7.252, 14.953], [5.701, 1.854, 23.327], [0.411, 8.124, 17.617], [2.204, 7.102, 23.316], [0.619, 7.087, 19.293], [5.706, 7.104, 23.319], [3.955, 5.809, 22.947], [5.761, 4.056, 17.82], [3.953, 4.336, 21.559], [9.204, 9.908, 23.379], [9.208, 1.852, 23.327], [3.596, 7.318, 12.431], [9.16, 7.93, 19.688], [4.626, 8.325, 15.4], [2.204, 1.849, 23.33], [9.173, 9.266, 17.958], [5.704, 4.664, 23.373], [4.07, 1.663, 19.287], [3.716, 4.155, 17.452], [5.688, 8.184, 19.709], [2.204, 3.219, 21.854], [0.456, 7.061, 21.364], [3.956, 7.062, 21.364], [2.209, 9.907, 23.374], [10.173, 10.564, 19.041], [9.208, 7.102, 23.321], [7.596, 10.486, 18.195], [2.227, 8.321, 19.759], [0.456, 1.809, 21.372], [10.46, 5.338, 18.404], [9.041, 9.784, 16.059], [9.204, 3.221, 21.853], [3.943, 7.283, 19.111], [3.953, 1.81, 21.372], [5.709, 8.473, 21.845], [7.641, 5.063, 18.484], [3.958, 0.556, 22.954], [3.961, 9.589, 21.56], [0.455, 2.855, 17.583], [7.151, 1.478, 19.358], [0.456, 4.336, 21.562], [0.725, 4.524, 12.38], [3.754, 4.628, 15.26], [4.835, 8.943, 13.127], [6.363, 2.181, 14.656], [3.764, 7.599, 17.101], [3.279, 2.451, 14.872], [6.102, 0.426, 12.044], [8.82, 4.093, 15.788], [1.563, 7.659, 15.831], [7.107, 0.68, 16.065], [2.738, 9.408, 15.287], [8.216, 7.935, 15.216], [10.164, 6.887, 14.913], [4.718, 1.932, 13.337], [3.305, 0.778, 16.317], [5.812, 4.602, 15.905], [7.426, 2.607, 17.624], [7.044, 4.151, 14.163], [1.848, 8.233, 12.38], [10.49, 4.816, 14.726]]}, "notes_on_the_results": {"known_limit": "Where our DFT code holds a lanthanide's 4f shell in the core, it uses pslibrary's PAW files with an added f projector. That projector was set by agreement with VASP, so a repeat in VASP isn't wholly independent. "}, "run_times": ["melt and quench of 2 cells with the learned potential PET-MAD, 64 runs (164 atoms): 2,118 to 5,476 s each on 4 vCPUs (AMD EPYC, Intel Xeon).", "r²SCAN relaxation in VASP, 128 runs (164 atoms): 1,031 to 5,583 s each on 16 vCPUs (AMD EPYC, Intel Xeon).", "HSE06 single point in VASP, 4 runs (164 atoms): 1,487 to 2,239 s each on 16 vCPUs (AMD EPYC)."]}